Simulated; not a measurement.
{"formula": "CaF2", "space_group": "Fm-3m", "property": "the optical frequencies, with the atoms that move in each", "method": {"name": "lattice dynamics at Γ, starting from the crystal as relaxed in HSE06+D3", "program": "our DFT code", "run_in": "HSE06+D3", "as_run": ["Our DFT code calculated the vibrations at Γ by perturbation theory in HSE06+D3, for the relaxed crystal."], "in_general": "The harmonic frequencies at the zone centre of the primitive cell are calculated in the ground state's own method and magnetic order, for a metal or an insulator. They leave out the longitudinal shift, anharmonicity and the rest of the zone, so they can't show that a crystal is stable. Against 15 or more crystals' measurements, r²SCAN's and HSE06's highest frequency was typically 2 or 3% off, more if soft. Our DFT code gives the force constants, or VASP the forces on displaced atoms, from which our own scripts take them. The scripts impose the crystal's symmetry and the acoustic sum rule, and find the modes."}, "notes": ["Our DFT code calculated the vibrations at Γ by perturbation theory in HSE06+D3, for the relaxed crystal."], "structure": {"cell": {"a": 5.417}, "sites": [["Ca", "4a", 0, 0, 0], ["F", "8c", 0.25, 0.25, 0.25]], "relaxed_in": "HSE06+D3", "starting_structure": "a measured one from the Crystallography Open Database"}, "values": {"lowest_optical_vibration_at_Γ_in_cm⁻¹": 264, "highest_vibration_at_Γ_without_the_longitudinal_shift_in_cm⁻¹": 332}, "notes_on_the_results": {"notes": ["Optical vibrations at Γ in cm⁻¹, each with the element that has the largest share of its kinetic energy: 264 (×3, 51% F), 332 (×3, 100% F). In a polar crystal these are the transverse frequencies.", "Each element's frequency in cm⁻¹, if one of its atoms moved in every primitive cell, all in step, with the other atoms held, as a root mean square over sites and directions: Ca 184 and F 270. That leaves out the forces between an atom and its own copies, the nearest 3.8 Å away, so an atom that moved alone could be far faster. The root mean square of all the frequencies at Γ, with the three acoustic ones as zero, is 245 cm⁻¹."]}, "run_times": {"this_calculation": ["Our DFT code, HSE06+D3 DFPT Γ-point phonons with their ground state (3 atoms, 6×6×6 k-mesh): 12 s on 16 vCPUs (Intel Xeon)."]}}